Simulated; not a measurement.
{"formula": "NaMoF6", "space_group": "C2/m", "property": "infrared spectrum", "method": {"name": "r²SCAN+U (U = 2.7 eV on Mo), from the harmonic vibrations at Γ and the Born charges, with those charges from Berry phases, and with the electronic permittivity in HSE06", "program": "dft", "known_error": "In our tests of r²SCAN on 200 measured infrared and Raman lines of 41 crystals, half of the frequencies were within 1.6% and nine in ten within 7%, soft ones worst, but no intensity was compared with a measurement; none of those tests was on a magnet."}, "notes": ["In our tests HSE06's electronic permittivity was 5% below the measured one in MnO, and 7 to 25% below PBEsol+U's in four oxides.", "By symmetry, the optical modes are 5Ag + 4Bg, seen in Raman spectra alone; and 5Au + 7Bu, seen in infrared spectra alone.", "Only a few kinds of bond are examined in naming a mode's motion, so it may also stretch others.", "The lines are at their harmonic, transverse frequencies, and a negative one is imaginary. Stability away from Γ wasn't calculated. Intensities are areas, averaged over directions and for a mole of the formula as it's written. A relative one has the largest as 100, and is null where symmetry forbids the line. Brackets give the direction of the field that is absorbed. Only the main shares of the kinetic energy are given.", "The remaining notes are on the crystal's structure and ground state.", "The gap in r²SCAN+U may be too narrow, but a U on Mo or W can also open a gap in a crystal that is really a metal.", "r²SCAN+U can choose the wrong magnetic order, or give one to a crystal that really has none.", "A U can give moments to a compound with one d electron that really has none, as it does the metal SrVO₃, and VO₂, whose ions really pair.", "With a U, an order of the d orbitals can distort a crystal far more than it really does."], "caution": "Some of these results are doubtful; see the notes after them.", "values": {"infrared_active_lines": 12, "strongest_line_cm-1": 638, "its_intensity_km_per_mol": 600, "total_intensity_km_per_mol": 2178, "highest_polar_longitudinal_frequency_cm-1": 729, "lines": [{"frequency_cm-1": -10, "symmetry": "Bg", "relative_intensity": null, "raman_active": true, "kinetic_energy": "F 100%", "motion": "turns MoF₆ groups"}, {"frequency_cm-1": 63, "symmetry": "Bg", "relative_intensity": null, "raman_active": true, "kinetic_energy": "F 100%", "motion": "turns MoF₆ groups"}, {"frequency_cm-1": 89, "symmetry": "Ag", "relative_intensity": null, "raman_active": true, "kinetic_energy": "F 100%", "motion": "turns MoF₆ groups"}, {"frequency_cm-1": 117, "symmetry": "Au (∥ b)", "relative_intensity": 3, "raman_active": false, "kinetic_energy": "F 97%", "motion": "bends MoF₆ groups"}, {"frequency_cm-1": 125, "symmetry": "Bu (⊥ b)", "relative_intensity": 10, "raman_active": false, "kinetic_energy": "F 87%", "motion": "bends MoF₆ groups"}, {"frequency_cm-1": 155, "symmetry": "Ag", "relative_intensity": null, "raman_active": true, "kinetic_energy": "F 100%", "motion": "bends MoF₆ groups"}, {"frequency_cm-1": 160, "symmetry": "Au (∥ b)", "relative_intensity": 4, "raman_active": false, "kinetic_energy": "F 80%, Na 19%", "motion": "bends MoF₆ groups"}, {"frequency_cm-1": 192, "symmetry": "Bu (⊥ b)", "relative_intensity": 13, "raman_active": false, "kinetic_energy": "Na 74%, F 23%"}, {"frequency_cm-1": 202, "symmetry": "Au (∥ b)", "relative_intensity": 17, "raman_active": false, "kinetic_energy": "F 51%, Na 48%"}, {"frequency_cm-1": 203, "symmetry": "Bu (⊥ b)", "relative_intensity": 11, "raman_active": false, "kinetic_energy": "Na 65%, F 25%"}, {"frequency_cm-1": 252, "symmetry": "Bg", "relative_intensity": null, "raman_active": true, "kinetic_energy": "F 100%", "motion": "bends MoF₆ groups"}, {"frequency_cm-1": 253, "symmetry": "Au (∥ b)", "relative_intensity": 0, "raman_active": false, "kinetic_energy": "F 51%, Mo 28%, Na 21%", "motion": "bends MoF₆ groups"}, {"frequency_cm-1": 265, "symmetry": "Bu (⊥ b)", "relative_intensity": 6, "raman_active": false, "kinetic_energy": "F 64%, Mo 25%", "motion": "bends MoF₆ groups"}, {"frequency_cm-1": 277, "symmetry": "Ag", "relative_intensity": null, "raman_active": true, "kinetic_energy": "F 100%", "motion": "bends MoF₆ groups"}, {"frequency_cm-1": 283, "symmetry": "Bu (⊥ b)", "relative_intensity": 4, "raman_active": false, "kinetic_energy": "F 57%, Mo 22%, Na 21%", "motion": "bends MoF₆ groups"}, {"frequency_cm-1": 376, "symmetry": "Bg", "relative_intensity": null, "raman_active": true, "kinetic_energy": "F 100%", "motion": "stretches Mo–F antisymmetrically"}, {"frequency_cm-1": 570, "symmetry": "Ag", "relative_intensity": null, "raman_active": true, "kinetic_energy": "F 100%", "motion": "stretches Mo–F antisymmetrically"}, {"frequency_cm-1": 604, "symmetry": "Bu (⊥ b)", "relative_intensity": 97, "raman_active": false, "kinetic_energy": "F 72%, Mo 28%", "motion": "stretches Mo–F antisymmetrically"}, {"frequency_cm-1": 614, "symmetry": "Bu (⊥ b)", "relative_intensity": 97, "raman_active": false, "kinetic_energy": "F 74%, Mo 26%", "motion": "stretches Mo–F antisymmetrically"}, {"frequency_cm-1": 638, "symmetry": "Au (∥ b)", "relative_intensity": 100, "raman_active": false, "kinetic_energy": "F 72%, Mo 28%", "motion": "stretches Mo–F antisymmetrically"}, {"frequency_cm-1": 684, "symmetry": "Ag", "relative_intensity": null, "raman_active": true, "kinetic_energy": "F 100%", "motion": "stretches Mo–F symmetrically"}]}, "structure": {"cell": {"a": 9.71, "b": 5.978, "c": 5.562, "beta": 124.71}, "sites": [["Na", "2a", 0, 0, 0], ["Mo", "2d", 0, 0.5, 0.5], ["F", "4i", 0.2729, 0, 0.1674], ["F", "8j", 0.0498, 0.2724, 0.3276]], "relaxed_in": "r²SCAN+U (U = 2.7 eV on Mo)", "starting_structure": "a calculated one from the Materials Project"}, "ground_state": {"method": "r²SCAN+U", "program": "dft", "energy_above_hull_meV_per_atom": 0, "magnetic_order": "ferromagnetic", "kind_of_order_is_decided_in_this_method": false}, "notes_on_the_results": {"notes": ["The second strongest line, at 614 cm⁻¹, is 97% as strong as the strongest, so a small error could make them change places.", "The Born charges, as means over directions and each element's atoms, are 1.26 for Na, 4.65 for Mo and −0.98 for F. A line's dipole needn't follow from the mean Born charges, since their principal values run from −1.95 to −0.49 for F.", "The lowest vibration at Γ, at 10i cm⁻¹, is too near zero to tell whether the crystal would distort.", "The remaining notes are on the crystal's structure and ground state.", "The crystal's relaxation moved far from the starting structure.", "The crystal's relaxation began in space group Fm-3m with 8 atoms in the primitive cell, and didn't keep that symmetry.", "The magnetic order is undecided, since the lowest states are too close to rank with confidence."]}, "run_times": {"this_property": ["r²SCAN+U finite-difference Γ-point phonons with their ground state (8 atoms, 5×5×5 k-mesh, spin-polarised): 71 s on 16 vCPUs (AMD EPYC).", "r²SCAN+U single point with Berry-phase polarisation, 5 runs (8 atoms, 150 k-points, spin-polarised): 16 to 31 s each on 4 vCPUs (AMD EPYC), summing to 2.1 min.", "r²SCAN+U single point with Berry-phase polarisation, 10 runs (8 atoms, 150 k-points, spin-polarised): 11 to 22 s each on 16 vCPUs (AMD EPYC), summing to 2.5 min.", "HSE06 single point (8 atoms, 36 k-points, spin-polarised): 43 s on 16 vCPUs (AMD EPYC).", "HSE06 DFPT permittivity and Born charges with their ground state (8 atoms, 36 k-points, further k-points of its own for the field's response, spin-polarised): 2.3 min on 16 vCPUs (AMD EPYC).", "Together these used 1.9 vCPU-hours."]}}